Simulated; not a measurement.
{"material": "amorphous Zr₆₆Y₂₃Nb₁₁ oxide", "family": "amorphous high-κ oxides", "design": {"base": "Zr", "second": "Y", "second_percent": 23, "third": "Nb", "third_percent": 11, "fourth": null, "fourth_percent": 0, "nitrogen": 0}, "nominal_atomic_percent": {"Nb": 3.74, "O": 65.99, "Y": 7.82, "Zr": 22.45}, "method": "The learned potential PET-MAD-S 1.6 cooled 6 melts of about 101 atoms (starting temperature 3600 to 4200 K) at 80 to 250 K/ps, with its pressure corrected to DFT's, to 45% of their starting temperature, and then to 300 K in a few ps. r²SCAN+rVV10 then relaxed each glass's atoms and volume at 0 K. Springs kept the hot anions from pairing. So fast a quench leaves more disorder than a real glass has, and the composition may really crystallise or unmix. VASP then calculated the cells in r²SCAN+rVV10 at one k-point, without spin. A cell counts as relaxed if no force is over 0.15 eV/Å. A learned potential proposes how the ions follow a strain or a field, and directions in which it slides are pinned. That can leave one cell's modulus a fifth too high. The moduli are Voigt's averages, an upper bound. Neighbours are counted within 1.32 times the cation's usual distance to its three nearest anions, and their means are over the cations. The mean bond length averages each kind of bond's median. The formation energy is from the elements' crystals and molecules, whose runs had their own cutoff and k-meshes, with no correction. The electrons' responses are plain r²SCAN's. The spectrum is of independent electrons on a finer mesh, with the empty bands raised by HSE06's shift. Tauc's line is fitted where α is 30,000 to 200,000 per cm, and no gap is given where it ends well below the cells' lowest transitions. The index is at 633 nm, from ε∞ in a finite field, with that spectrum's dispersion.", "check_against_measurements": {"summary": "Against measurements on dense films and bulk glasses of oxides and oxynitrides, this method's mean error, and its root-mean-square error in a change, were: density 1% low and 5% (45 cases); Young's modulus 18% low and 21% (29 cases); index 1% high and 3% (34 cases); dielectric constant κ 3% low and 37% (76 cases); Tauc gap 13% low and 23% (31 cases, and 1 with no value). Over amorphous materials of all sorts, they were 1% high and 2% for 50 bond lengths, and 1% high and 13% for 53 coordination numbers. No formation energy or thermal conductivity was compared.", "properties": {"density": {"bar": "met", "least_change_taken_as_resolved": "12%"}, "Young's modulus": {"bar": "missed, with an error in a change of 21% (23% among films), against a bar of 11% and 64% for predicting no change", "least_change_taken_as_resolved": "26%"}, "refractive index": {"bar": "missed, with an error in a change of 4.1% among films, against a bar of 3.5% and 19% for predicting no change", "least_change_taken_as_resolved": "7%"}, "dielectric constant κ": {"bar": "missed, with an error in a change of 37% (45% among films), against a bar of 15% and 90% for predicting no change", "least_change_taken_as_resolved": "57%"}, "Tauc gap": {"bar": "missed, with an error in a change of 23%, against a bar of 9% and 39% for predicting no change", "least_change_taken_as_resolved": "26%"}, "mean bond length": {"bar": "missed, with an error in a change of 2.7% among films, against a bar of 2% and 22% for predicting no change", "least_change_taken_as_resolved": "4%"}, "mean coordination number": {"bar": "missed, with an error in a change of 13% (15% among films), against a bar of 10% and 69% for predicting no change", "least_change_taken_as_resolved": "17%"}}}, "known_limit": "In the comparison with measurements, five of nine films with much La or Zr had a calculated κ of 1.6 to 1.8 times the measured one, though two of LaLuO₃ had a third too little. So a rise in κ that comes from adding either may not be real.", "density_g_per_cm3": {"mean": 5.41, "standard_error": 0.055, "cells": 6}, "youngs_modulus_gpa": {"mean": 125.07, "standard_error": 5.076, "cells": 6}, "refractive_index": {"mean": 2.163, "standard_error": 0.018, "cells": 4}, "static_dielectric_constant": {"mean": 23.438, "standard_error": 1.461, "cells": 4}, "tauc_gap_ev": {"mean": 4.617, "standard_error": 0.037, "cells": 4}, "mean_coordination": {"mean": 6.539, "standard_error": 0.071, "cells": 6}, "mean_bond_length_angstrom": {"mean": 2.162, "standard_error": 0.005, "cells": 6}, "formation_energy_ev_per_atom": {"mean": -3.617, "standard_error": 0.008, "cells": 6}, "reuss_lower_bound_on_youngs_modulus_gpa": 107.719, "neighbours": {"Nb": {"O": {"number": 5.87, "median_distance_angstrom": 1.99}}, "O": {"Nb": {"number": 0.338, "median_distance_angstrom": 1.99}, "Y": {"number": 0.845, "median_distance_angstrom": 2.327}, "Zr": {"number": 2.185, "median_distance_angstrom": 2.125}}, "Y": {"O": {"number": 7.191, "median_distance_angstrom": 2.327}}, "Zr": {"O": {"number": 6.426, "median_distance_angstrom": 2.125}}}, "spectrum": {"note": "Near and below the gap it includes the defect states that so fast a quench leaves.", "photon_energy_ev": [3.6, 4.1, 4.6, 5.1, 5.6, 6.1, 6.6, 7.1, 7.6], "epsilon_2": [0.0, 0.0, 0.029, 0.339, 1.11, 2.396, 3.774, 4.868, 5.468]}, "notes_on_the_results": {"remarks": ["1 of the 6 melts showed Bragg peaks at first, and ended amorphous only when cooled again, faster.", "HSE06's highest filled and lowest empty levels at Γ, which may be a defect's, lie 4.44, 4.47, 4.32, 4.39 eV apart in the cells. It puts the six levels on each side of the gap 1.10 eV further apart, on average, than r²SCAN does.", "Tauc's line is fitted to the cells' mean r²SCAN spectrum of independent electrons, raised by that much, where α is 30,000 to 200,000 cm⁻¹. α first reaches 10,000 cm⁻¹ at 4.80 eV and 100,000 cm⁻¹ at 5.55 eV.", "The cells' own indices are 2.152, 2.125, 2.210, 2.164, and those cells' mean density is 5.390 g/cm³."]}, "run_times": ["melt and quench on the learned potential PET-MAD-S 1.6 (with VASP's single points, to correct its pressure), 6 runs (97 to 103 atoms): 6,269 to 16,049 s each on 4 vCPUs (AMD EPYC).", "r²SCAN+rVV10 relaxation in VASP, 6 runs (97 to 103 atoms): 317 to 990 s each on 16 vCPUs (AMD EPYC).", "r²SCAN response to a field in VASP, 4 runs (100 to 103 atoms): 1,390 to 2,347 s each on 16 vCPUs (AMD EPYC, Intel Xeon).", "r²SCAN+rVV10 force constants in VASP, 4 runs (100 to 103 atoms): 513 to 996 s each on 16 vCPUs (AMD EPYC, Intel Xeon).", "r²SCAN+rVV10 elastic constants in VASP, 6 runs (97 to 103 atoms): 788 to 1,267 s each on 16 vCPUs (AMD EPYC, Intel Xeon).", "HSE06 levels in VASP, 4 runs (100 to 103 atoms): 299 to 452 s each on 16 vCPUs (AMD EPYC).", "r²SCAN optical spectrum in VASP, 4 runs (100 to 103 atoms): 656 to 1,332 s each on 16 vCPUs (AMD EPYC, Intel Xeon)."]}